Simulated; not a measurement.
{"formula": "Ag3SI", "space_group": "R3", "property": "second-order optical susceptibility", "method": {"name": "r²SCAN perturbation theory to third order, for the electrons at low frequency with the ions held", "program": "The DFT code, with our own scripts for the figures over directions", "known_error": "In our tests on CdTe, ZnGeP₂, GaAs and ZnO, whose gaps in r²SCAN are under 1.5 eV, the largest entries were 1.2, 1.2, 1.35 and 3.2 times those measured with infrared light (ZnO's by Zu et al., arXiv:2304.14532), and a smaller entry was far rougher."}, "notes": ["The response has local fields but no excitons, and keeps r²SCAN's own gap, which is about 1.0 eV on its k-mesh, though a mesh can miss the band edges.", "d is half of χ⁽²⁾, in Voigt's notation with x along a and z along c. Symmetry, and Kleinman's at low frequency, gives the entries that aren't listed, and all change sign in the inverted crystal.", "A powder's d is Kurtz and Perry's root mean square over orientations, which ignores phase matching. The largest d is a size, without its sign.", "The values leave out spin–orbit coupling.", "The remaining notes are on the crystal's structure and ground state.", "A real form can lie above another if it is made at high pressure or temperature. DFT can also misrank two forms, as r²SCAN puts rutile above anatase, and hcp Co above bcc.", "r²SCAN puts Cu's and Ag's filled d levels too high, so such a compound's gap is typically 0.6 to 1.1 eV too narrow, and can close.", "With spin–orbit coupling a gap in r²SCAN is usually too narrow, so it needn't be nearer the real one than the gap without."], "caution": "The crystal's structure or ground state is in some doubt; see the notes after the results.", "structure": {"cell": {"a": 6.919, "c": 8.551}, "sites": [["Ag", "9b", 0.0536, 0.4614, 0], ["S", "3a", 0, 0, 0.5562], ["I", "3a", 0, 0, 0.0146]], "relaxed_in": "r²SCAN", "starting_structure": "a measured one from the Crystallography Open Database"}, "values": {"powder_d_pm_per_V": 18.3, "largest_d_with_pump_and_harmonic_polarised_alike_pm_per_V": 31.6, "light_polarised_for_that_d": "along c", "d_pm_per_V": {"d33": 31.6, "d11": 16.0, "d31": 3.08, "d22": 0.9}, "refractive_indices_for_light_polarised": {"across c": 2.719, "along c": 2.707}, "miller_ratio_pm_per_V": 0.071}, "ground_state": {"method": "r²SCAN", "program": "dft", "energy_above_hull_meV_per_atom": 31, "magnetic_order": "none"}, "notes_on_the_results": {"notes": ["Miller's ratio is the powder's d over the cube of the mean linear susceptibility. The run bounds its own numerical error at 0.05 pm/V in an entry of d.", "The remaining notes are on the crystal's structure and ground state.", "Another structure of this formula, one from the Materials Project in space group P2_1, lies 10 meV per atom below the crystal."]}, "run_times": {"this_property": ["r²SCAN DFPT Raman tensors and χ⁽²⁾ with their ground state (5 atoms, 5×5×5 k-mesh, 9×9×9 k-mesh for the density and further k-points of its own for the field's response): 74 s on 16 vCPUs (AMD EPYC)."]}}